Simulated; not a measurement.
{"title": "First ligand exchange, on amorphous SiO₂ with 4.1 OH per nm²: SiMe(NMe₂)₃ binds at O–H and loses NMe₂ as HNMe₂", "sort": "first ligand exchange", "process": "Steps of this sort occur in a precursor's half-cycle of atomic layer deposition. These molecules and this surface are one of many combinations that were calculated for comparison, and need not be a working process.", "equation": "O–H* + SiMe(NMe₂)₃ → O–SiMe(NMe₂)₂* + HNMe₂", "notation": "A star marks what is bound to the surface. Me is methyl and NMe₂ is dimethylamido.", "surface": "amorphous SiO₂ with 4.1 OH per nm²", "molecules": ["SiMe(NMe₂)₃, tris(dimethylamino)(methyl)silane", "HNMe₂, dimethylamine"], "series": [{"series": "on several surfaces: SiMe(NMe₂)₃ binds at X–H and loses NMe₂ as HNMe₂", "what_changes": "the surface", "here": "amorphous SiO₂ with 4.1 OH per nm²"}, {"series": "on amorphous SiO₂ with 4.1 OH per nm²: SiMeL₃ binds at O–H and loses L as HL", "what_changes": "the ligand L", "here": "NMe₂"}, {"series": "on amorphous SiO₂ with 4.1 OH per nm²: a precursor of Si binds at O–H and loses NMe₂ as HNMe₂", "what_changes": "the rest of the precursor", "here": "SiMe(NMe₂)₃"}, {"series": "on amorphous SiO₂ with 4.1 OH per nm²: SiMe(NMe₂)₃ binds at O–H and loses L as HL", "what_changes": "which ligand L reacts", "here": "NMe₂"}, {"series": "on amorphous SiO₂ with 4.1 OH per nm²: SiMe(NMe₂)₃ loses one NMe₂ after another, the first as it arrives from the gas", "what_changes": "the number of ligands already lost", "here": 0}], "method": {"slab": "The slab was cut from a glass that the learned potential PET-MAD-S 1.6 quenched from the melt, and that r²SCAN+rVV10 relaxed to zero stress. Its lower part is held, and the cut bonds there are capped with H or OH. That potential chose which silanols to condense, and annealed the top, and r²SCAN+rVV10 then chose among several forms. This is one patch of 1.5 nm² of one glass, whose sites differ from each other and from other patches'. It has strained small rings, and hollows about 5 Å deep. For this record DFT relaxed all but the 34 held atoms of the slab's 101 (Si₂₉H₁₂O₆₀), in a periodic cell of 12.05 by 12.04 Å at 91° (1.45 nm²) that is 30 Å high. Any DFT that went into making the slab beforehand, as for its lattice constants, was done in our DFT code, another plane-wave PAW code.", "dft": "Plane-wave PAW DFT in VASP 6.6.1, with a cutoff of 500 eV, the Γ point alone, Gaussian smearing of 0.01 eV and a dipole correction. Each gas is one molecule in a box, at the same cutoff. The PAW datasets are VASP's C_GW_new, H_GW, N_GW_new, O_GW_new and Si, whose projectors are applied in real space on slabs. Structures were converged on r²SCAN+rVV10's own forces, to 0.03 eV/Å unless a doubt says otherwise, by our optimiser, in which a learned potential only chooses the next point. Each energy is then a single point from a fresh start, with its total moment held at a whole number. Where a closed shell on a slab had orbitals that polarise easily, or a narrow gap, a start with opposed moments was tried too, and a triplet if that won, if the gap was narrow or, in r²SCAN+rVV10, if one atom had filled and empty levels close together. A molecule with a small gap was tried at other total moments. Other methods began from r²SCAN+rVV10's moments, and on a slab kept an open shell's total. The lowest state is given, and that search can miss a lower one. The values in HSE06-D3(BJ), rev-vdW-DF2 and RPBE are such single points on r²SCAN+rVV10's structures, and not those methods' own minima or saddles. RPBE has no dispersion term, so can put a state that dispersion binds, as it does a large adsorbed molecule, far too high. Short launches in RPBE start each run, seed its spins, and print the charges of r²SCAN+rVV10's orbitals, which they then hold still. Their energies and forces, of which VASP can warn, aren't used.", "search": "Paths were searched with the potential PET-MAD (PET-MAD-S 1.6, learned from r²SCAN without spin), with D3(BJ) added. From 14 choices of reacting atoms it relaxed 217 poses with the bonds half made, tried to climb from 33 of them to saddles, and drove the bonds from 20 other starts, and found 36 paths, repeats included. The choices were of these sorts: at an OH bonded to one Si, with that group's own hydrogen; at an OH bonded to one Si, whose proton is passed on by an OH bonded to one Si. A second learned potential made 178 further searches for saddles and relaxed 200 poses of the adsorbed gas. 7 of the lowest paths were then tried in DFT. The record gives one that runs downhill from the gas if there is one, and otherwise the lowest, preferring those without side reactions. Each saddle has a negative curvature in DFT, and was followed down on both sides. A lower path, or another reaction altogether, may exist. Any barrier between the gas and the path's start wasn't searched for in DFT.", "clusters": "A value “on a cluster” is the slab's in HSE06-D3(BJ), plus the named method's less HSE06-D3(BJ)'s on C7H25N3OSi2, which is cut from each structure around the reacting atoms, with H on its 3 cut bonds. A gas is its own cluster. Those runs are PySCF's, all-electron and scalar-relativistic (X2C), with density fitting and no counterpoise correction. The functionals are in x2c-TZVPPall with added diffuse functions, and the VV10 and rVV10 terms are evaluated on densities that were converged without them. Whatever the cluster leaves out, such as most of a molecule's binding by dispersion, stays the hybrid's. As a test of the cut, the change from r²SCAN+rVV10 to HSE06-D3(BJ) in the barrier differs by 0.02 eV between cluster and slab, or 2% of that value. In six other cases, ωB97M-V's values on a cluster lay a mean 0.07 eV (6%) from its values on the whole slab in our DFT code, mostly binding more, and 0.19 eV (25%) for one adsorption.", "zero_point_terms": "They are harmonic, from the vibrations of 19 atoms at and around the reacting bonds, with all the others held. Each is for r²SCAN+rVV10's own states, and needn't suit a method whose value is between others. None is given for a value whose free molecule isn't wholly among those atoms. DFT's are from central differences of 0.03 Å, which soften the turning of an X–H, so that a free H₂'s or HF's reads up to about 200i cm⁻¹. "}, "known_errors": ["This sort of step missed our check against measurements. Against 4 measured apparent activation energies, of silanes with silica's OH and of water with Al–CH₃, with zero-point terms added, r²SCAN+rVV10 was off by 0.27 eV on average (31% of their mean size), and too low in 2. On the same structures the error was 0.26 eV (30%) in HSE06-D3(BJ), 0.28 eV (33%) in rev-vdW-DF2, 0.48 eV (56%) in RPBE. Of 5 differences over 0.3 eV between those cases, r²SCAN+rVV10 had the right sign in 3, and was off by 0.45 eV (55%) on average. One reference was measured in supercritical CO₂, and one is our slope through two measured rates. No barrier of a metal precursor, or on a nitride, was checked. As a rough test of energies, one molecule's ligand exchanges in r²SCAN+rVV10 released this share of a whole cycle's measured heat, which includes the film's condensation: 72% for Al₂O₃. These checks, and any counts of repeated searches, are from calculations in our DFT code, another code. On our DFT code's structures for 81 cases, VASP's barriers and energies differed from that code's by a mean 0.016 eV in r²SCAN+rVV10 (1.4% of their mean size), by 0.009 eV or less in HSE06-D3(BJ) and RPBE (under 1%), and by 0.031 eV in rev-vdW-DF2 (3%). In the 38 quickest of 64 cases that were repeated whole, r²SCAN+rVV10's values differed by a median 0.013 eV (1%). But three of those searches ended with another path or site, and had values up to fourfold, or 1.5 eV, apart.", "In 97 random steps of this kind, searched with one potential, a second search with twice the tries found a path more than 0.1 eV lower, or one with no barrier, in 16, where barriers averaged 0.9 eV. Three slower ones hadn't ended, and neither search can find a mechanism that wasn't among its routes.", "In our DFT code, a finer k-mesh moved barriers and reaction energies by under 0.01 eV on average (under 1%), and by 0.17 eV at most.", "Energies are electronic ones, extrapolated to no smearing, with no zero-point, thermal or entropy terms and no spin–orbit coupling. They hold for this slab and coverage, and the slab's size wasn't varied for this case."], "reacting_bonds": {"site_and_mechanism": "at an OH bonded to one Si, with that group's own hydrogen", "bonds_to_form": ["H93–N108", "Si102–O92"], "bonds_to_break": ["O92–H93"], "bonds_free_to_break_or_stay": ["Si102–N108"]}, "outcome": "One saddle was found on the path.", "values": [{"quantity": "barrier", "definition": "The energy of the saddle less that of the adsorbed complex. The path itself starts 0.22 eV above the latter, and no barrier between those two was calculated.", "eV": {"r²SCAN+rVV10": 0.89, "HSE06-D3(BJ)": 0.99, "rev-vdW-DF2": 0.83, "RPBE": 1.05, "ωB97M-V on a cluster": 0.92}, "agreement": "The slab's 3 methods with dispersion span 0.16 eV, or 18% of r²SCAN+rVV10's value.", "zero_point_term_to_add_eV": {"r²SCAN+rVV10": 0.04}}, {"quantity": "saddle's energy from the gas", "definition": "The energy of the saddle less that of the reactants apart. It's negative where the saddle lies below the gas's level.", "eV": {"r²SCAN+rVV10": -0.48, "HSE06-D3(BJ)": -0.37, "rev-vdW-DF2": -0.46, "RPBE": 1.16, "ωB97M-V on a cluster": -0.46}, "agreement": "The slab's 3 methods with dispersion agree on the sign, and span 0.11 eV, or 23% of r²SCAN+rVV10's value. RPBE, without dispersion, has the opposite sign to r²SCAN+rVV10."}, {"quantity": "reverse barrier", "definition": "The energy of the saddle less that of the path's end.", "eV": {"r²SCAN+rVV10": 1.48, "HSE06-D3(BJ)": 1.62, "rev-vdW-DF2": 1.39, "RPBE": 1.82, "ωB97M-V on a cluster": 1.54}, "agreement": "The slab's 3 methods with dispersion span 0.23 eV, or 16% of r²SCAN+rVV10's value.", "zero_point_term_to_add_eV": {"r²SCAN+rVV10": 0.04}}, {"quantity": "largest rise", "definition": "Each method's own largest rise from one state to a later one, between the reactants and the products, among the states that it calculated. In r²SCAN+rVV10 it's from the adsorbed complex to the saddle.", "eV": {"r²SCAN+rVV10": 0.89, "HSE06-D3(BJ)": 0.99, "rev-vdW-DF2": 0.83, "RPBE": 1.16, "ωB97M-V on a cluster": 0.92}, "agreement": "The slab's 3 methods with dispersion span 0.16 eV, or 18% of r²SCAN+rVV10's value.", "zero_point_term_to_add_eV": {"r²SCAN+rVV10": 0.04}}, {"quantity": "adsorption energy", "definition": "The energy of the adsorbed complex less that of the reactants apart. It's negative where the gas binds, before it reacts. Only places near the reacting sites were searched.", "eV": {"r²SCAN+rVV10": -1.37, "HSE06-D3(BJ)": -1.35, "rev-vdW-DF2": -1.29, "RPBE": 0.11, "ωB97M-V on a cluster": -1.38}, "agreement": "The slab's 3 methods with dispersion agree on the sign, and span 0.08 eV, or 6% of r²SCAN+rVV10's value. RPBE, without dispersion, has the opposite sign to r²SCAN+rVV10."}, {"quantity": "reaction energy", "definition": "The energy of the products apart less that of the reactants apart. It's negative where the step releases energy. The surface after was relaxed from this path's end, and may not be in its lowest form.", "eV": {"r²SCAN+rVV10": -1.49, "HSE06-D3(BJ)": -1.51, "rev-vdW-DF2": -1.41, "RPBE": -0.82, "ωB97M-V on a cluster": -1.53}, "agreement": "The slab's 3 methods with dispersion agree on the sign, and span 0.10 eV, or 7% of r²SCAN+rVV10's value. RPBE, without dispersion, has the same sign as r²SCAN+rVV10."}, {"quantity": "reaction energy before anything leaves", "definition": "The energy of the path's end less that of the reactants apart.", "eV": {"r²SCAN+rVV10": -1.96, "HSE06-D3(BJ)": -1.98, "rev-vdW-DF2": -1.85, "RPBE": -0.66, "ωB97M-V on a cluster": -1.99}, "agreement": "The slab's 3 methods with dispersion agree on the sign, and span 0.13 eV, or 7% of r²SCAN+rVV10's value. RPBE, without dispersion, has the same sign as r²SCAN+rVV10."}, {"quantity": "desorption energy of what leaves", "definition": "The energy of the products apart less that of the path's end. It includes the surface's relaxation afterwards, and no barrier to it was searched for.", "eV": {"r²SCAN+rVV10": 0.47, "HSE06-D3(BJ)": 0.47, "rev-vdW-DF2": 0.44, "RPBE": -0.17, "ωB97M-V on a cluster": 0.46}, "agreement": "The slab's 3 methods with dispersion agree on the sign, and span 0.03 eV, or 6% of r²SCAN+rVV10's value. RPBE, without dispersion, has the opposite sign to r²SCAN+rVV10.", "zero_point_term_to_add_eV": {"r²SCAN+rVV10": -0.05}}], "rate_constants": {"about": "log₁₀ of rates in s⁻¹ over one saddle at one site, by harmonic transition-state theory. Each takes its method's energies, and r²SCAN+rVV10's quantum vibrations of the atoms that the zero-point terms cover, with those under 50 cm⁻¹ raised to that. The spread is that of the methods with dispersion. It isn't the whole error, since tunnelling, other paths, anharmonic motion and the other atoms' entropy are left out. None is given where a barrier is too low for the theory, or from a molecule that the method binds by under 3kT. They haven't been checked against measurements, and aren't rates of growth or etching.", "tables": [{"of": "From the adsorbed complex over the saddle. The molecule can desorb instead, so this doesn't rank gases by how readily they react.", "rates": [{"celsius": 100, "log10_per_second": {"r²SCAN+rVV10": 0.3, "HSE06-D3(BJ)": -1.0, "rev-vdW-DF2": 1.1, "RPBE": null, "ωB97M-V on a cluster": -0.1}, "spread_in_decades": 2.1}, {"celsius": 200, "log10_per_second": {"r²SCAN+rVV10": 3.0, "HSE06-D3(BJ)": 2.0, "rev-vdW-DF2": 3.6, "RPBE": null, "ωB97M-V on a cluster": 2.7}, "spread_in_decades": 1.6}, {"celsius": 300, "log10_per_second": {"r²SCAN+rVV10": 4.7, "HSE06-D3(BJ)": 3.9, "rev-vdW-DF2": 5.2, "RPBE": null, "ωB97M-V on a cluster": 4.5}, "spread_in_decades": 1.3}, {"celsius": 400, "log10_per_second": {"r²SCAN+rVV10": 5.9, "HSE06-D3(BJ)": 5.2, "rev-vdW-DF2": 6.4, "RPBE": null, "ωB97M-V on a cluster": 5.7}, "spread_in_decades": 1.2}]}, {"of": "Backwards from the path's end over the saddle. The molecule can desorb instead, so this doesn't rank gases by how readily they react.", "rates": [{"celsius": 100, "log10_per_second": {"r²SCAN+rVV10": -8.7, "HSE06-D3(BJ)": -10.6, "rev-vdW-DF2": -7.6, "RPBE": null, "ωB97M-V on a cluster": -9.5}, "spread_in_decades": 3.0}, {"celsius": 200, "log10_per_second": {"r²SCAN+rVV10": -4.4, "HSE06-D3(BJ)": -5.9, "rev-vdW-DF2": -3.5, "RPBE": null, "ωB97M-V on a cluster": -5.1}, "spread_in_decades": 2.4}, {"celsius": 300, "log10_per_second": {"r²SCAN+rVV10": -1.6, "HSE06-D3(BJ)": -2.9, "rev-vdW-DF2": -0.9, "RPBE": null, "ωB97M-V on a cluster": -2.2}, "spread_in_decades": 2.0}, {"celsius": 400, "log10_per_second": {"r²SCAN+rVV10": 0.3, "HSE06-D3(BJ)": -0.7, "rev-vdW-DF2": 0.9, "RPBE": null, "ωB97M-V on a cluster": -0.2}, "spread_in_decades": 1.6}]}]}, "notes": ["A separate search over sites and conformers found no product of this equation alone that lies more than 0.05 eV below this path's.", "HSE06-D3(BJ)'s exact exchange is on VASP's coarser grid (PRECFOCK = Fast). "], "states": {"about": "All of these are r²SCAN+rVV10's, unless a key names another method. An atom's number is its place in the cell, and a bonded neighbour is any atom within about 1.3 times the sum of the covalent radii, which at a saddle can be a mere contact. Energies count from the surface before the step, with any arriving gas far away. An imaginary wavenumber is from DFT's curvature along a direction that the optimiser's model gave, so its size is roughly a lower limit. Stiff vibrations are the harmonic ones above 1300 cm⁻¹, of the atoms around the reacting bonds alone. A slab's gap and edges are those of the whole thin slab at its k-points, surface states and underside included, so they aren't the material's own. Where a molecule has no bound empty level, its LUMO is a state of its box. The dipole is the whole cell's, and is positive where its positive end is on top. Bader's charges are from VASP's smooth valence density, in basins that critic2 found, and in tests lay up to 0.23 e from those of our DFT code (about 6% of Si's, and 10% of H's). ", "in_order": [{"state": "the surface before the step", "is": "a minimum", "lengths_Å": {"O92–H93": 0.96}, "stiff_vibrations_per_cm": [3861], "bonded_neighbours_Å": {"O92": "H93 0.96, Si71 1.62", "H93": "O92 0.96"}, "bader_charges_e": {"O92": -1.47, "H93": 0.68}, "gap_eV": {"r²SCAN+rVV10": 6.21, "HSE06-D3(BJ)": 7.32}, "band_edges_from_the_vacuum_eV": {"r²SCAN+rVV10": {"highest_filled": -8.14, "lowest_empty": -1.94}, "HSE06-D3(BJ)": {"highest_filled": -9.1, "lowest_empty": -1.78}}, "dipole_e_Å": -0.5}, {"state": "the arriving gas", "is": "a molecule of SiC₇H₂₁N₃", "lengths_Å": {"Si102–N108": 1.72}, "bonded_neighbours_Å": {"N108": "C109 1.45, C107 1.45, Si102 1.72"}, "bader_charges_e": {"Si102": 3.02, "N108": -1.55}, "homo_lumo_gap_eV": {"r²SCAN+rVV10": 4.64, "HSE06-D3(BJ)": 5.03}}, {"state": "the adsorbed complex", "is": "a minimum off the path, the lowest that was found with the gas whole, which may lie at another site", "energy_eV": -1.37, "lengths_Å": {"Si102–N108": 1.74, "N126–H101": 1.56, "N108–H93": 1.82}, "bonded_neighbours_Å": {"H93": "O92 0.99", "H101": "O100 1.05", "N108": "C109 1.46, C107 1.46, Si102 1.74", "N126": "C127 1.47, C125 1.48, Si102 1.78"}, "bader_charges_e": {"H93": 0.68, "H101": 0.65, "Si102": 3.0, "N108": -1.57, "N126": -1.48, "sum over the atoms from the gas": 0.18}, "gap_eV": {"r²SCAN+rVV10": 4.02, "HSE06-D3(BJ)": 4.9}, "dipole_e_Å": 0.1}, {"state": "the path's start", "is": "a minimum", "energy_eV": -1.16, "lengths_Å": {"H93–N108": 1.66, "Si102–O92": 3.59, "O92–H93": 1.01, "Si102–N108": 1.77}}, {"state": "the saddle", "is": "a saddle", "energy_eV": -0.48, "lengths_Å": {"H93–N108": 1.03, "Si102–O92": 2.3, "O92–H93": 1.79, "Si102–N108": 1.93}, "angles_deg": {"O92–H93–N108": 116, "Si102–N108–H93": 98, "H93–O92–Si102": 68, "N108–Si102–O92": 69}, "bonded_neighbours_Å": {"O92": "Si71 1.57", "H93": "N108 1.03", "N108": "H93 1.03, C109 1.48, C107 1.49, Si102 1.93"}, "bader_charges_e": {"O92": -1.56, "H93": 0.54, "Si102": 2.98, "N108": -1.4}, "gap_eV": {"r²SCAN+rVV10": 4.06, "HSE06-D3(BJ)": 4.94}, "dipole_e_Å": 0.18}, {"state": "the path's end", "is": "a minimum", "energy_eV": -1.96, "lengths_Å": {"H93–N108": 1.02, "Si102–O92": 1.64, "O92–H93": 3.55, "Si102–N108": 4.17}, "bonded_neighbours_Å": {"O92": "Si71 1.59, Si102 1.64", "H93": "N108 1.02", "Si102": "O92 1.64, N117 1.70, N126 1.78, C103 1.85", "N108": "H93 1.02, C109 1.46, C107 1.46"}, "bader_charges_e": {"O92": -1.64, "H93": 0.41, "Si102": 3.04, "N108": -1.15}, "gap_eV": {"r²SCAN+rVV10": 3.74, "HSE06-D3(BJ)": 4.7}, "dipole_e_Å": -0.25}, {"state": "the surface after the step", "is": "a minimum", "lengths_Å": {"Si102–O92": 1.64}, "stiff_vibrations_per_cm": [1441, 1447, 3024, 3097, 3115], "bonded_neighbours_Å": {"O92": "Si71 1.60, Si102 1.64", "Si102": "O92 1.64, N117 1.70, N126 1.77, C103 1.85"}, "bader_charges_e": {"O92": -1.64, "Si102": 3.04}, "gap_eV": {"r²SCAN+rVV10": 4.06, "HSE06-D3(BJ)": 4.98}, "band_edges_from_the_vacuum_eV": {"r²SCAN+rVV10": {"highest_filled": -5.53, "lowest_empty": -1.48}, "HSE06-D3(BJ)": {"highest_filled": -6.23, "lowest_empty": -1.26}}, "dipole_e_Å": -0.15}, {"state": "the leaving gas", "is": "a molecule of C₂H₇N", "lengths_Å": {"H93–N108": 1.01}, "bonded_neighbours_Å": {"H93": "N108 1.01", "N108": "H93 1.01, C109 1.45, C107 1.45"}, "bader_charges_e": {"H93": 0.39, "N108": -1.14}, "homo_lumo_gap_eV": {"r²SCAN+rVV10": 5.13, "HSE06-D3(BJ)": 5.61}}]}, "structures": {"about": "Positions in Å of the reacting groups and the atoms that hold them, with the vacuum along +z. The slab is periodic in its plane, so two bonded atoms may be printed a cell apart. The minima and saddles are r²SCAN+rVV10's."}, "run_times": ["search for the step's paths with the learned potential PET-MAD and D3(BJ) (133 atoms): 8,909 s on 16 vCPUs (AMD EPYC).", "first guesses at the step's saddles with the learned potential PET-MAD and D3(BJ) (133 atoms): 776 s on 16 vCPUs (AMD EPYC).", "searches for saddles and their ends with a learned potential, and not DFT, 3 runs (133 atoms): 52 to 463 s each on one shared H100.", "relaxations with a learned potential, and not DFT, 2 runs (123 to 133 atoms): 38 to 46 s each on one shared H100.", "checks of the proposed structures with the learned potential PET-MAD and D3(BJ), 2 runs (133 atoms): 91 to 220 s each on 8 vCPUs (AMD EPYC, Intel Xeon).", "search for the lowest product with the learned potential PET-MAD and D3(BJ) (133 atoms): 1,011 s on 16 vCPUs (AMD EPYC).", "single points of a molecule or a capped cluster in HSE06-D3(BJ), ωB97M-V, r²SCAN+rVV10, in a triple-zeta basis, in PySCF, 3 runs (6 to 28 atoms): 18 to 260 s each on 8 vCPUs (AMD EPYC, Intel Xeon).", "single points of a molecule or a capped cluster in HSE06-D3(BJ), ωB97M-V, r²SCAN+rVV10, in a triple-zeta basis, in PySCF, 4 runs (32 to 38 atoms): 201 to 401 s each on 16 vCPUs (AMD EPYC)."]}